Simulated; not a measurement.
{"formula": "La11Ni4Al9", "space_group": "Cmmm", "property": "orbital make-up of the electronic states", "method": {"name": "r²SCAN, with Löwdin's projections of the states", "program": "our DFT code", "known_error": "In our tests on 61 crystals, our DFT code and VASP agreed within 0.05 eV on a centre and 1 point on a share nine times in ten, but another choice of orbitals often changes a share by 10 to 60% of itself, and typically moves a centre by 0.1 eV, or by 0.3 for an early metal's d and 0.7 for a metal's p."}, "notes": ["Our DFT code projects the states on free atoms' orbitals, made orthogonal by Löwdin's method, and our own script averages over energy, so counts and shares are approximate.", "A shell's centre is the mean energy of the middle 80% of its filled states, over all its element's atoms, and its marks are the means around their 10% and 90% points. Its count includes its share of the bonds, so a formally empty shell has one too.", "Energies are from the Fermi level, and states are counted down to −12 eV, or −17 for La 5d and Al 3p. A shell may have gaps between its marks, so its centre is a mean and needn't be a level. Weight in a distant band can pull a mark far out, and the centre too.", "Densities of states are of both spins, and are converged to about 5%, except beside narrow peaks and in dips. Those at the Fermi level are averaged over about 0.1 eV, so beside a steep edge they take in its tail.", "The rest of the states lies in shells that aren't named, such as most elements' outer s, or in no orbital, as between the atoms. Most metals' empty p shells aren't projected on, so their neighbours' counts and shares take in part of that weight.", "The d shell of La is wide enough to take in part of the neighbours' states, so its weight in the filled states and at the Fermi level can be too high.", "The f shell of La is empty in the free atom, so its count is mixed in from other states, and its weight in the filled states and at the Fermi level depends much on the projection."], "structure": {"cell": {"a": 14.456, "b": 21.648, "c": 3.81}, "sites": [["La", "2a", 0, 0, 0], ["La", "4g", 0.3138, 0, 0], ["La", "4i", 0, 0.1647, 0], ["La", "4i", 0, 0.3757, 0], ["La", "8p", 0.2399, 0.1742, 0], ["Ni", "8q", 0.1621, 0.3967, 0.5], ["Al", "2c", 0.5, 0, 0.5], ["Al", "8q", 0.0968, 0.2709, 0.5], ["Al", "8q", 0.1565, 0.0667, 0.5]], "relaxed_in": "r²SCAN", "starting_structure": "a calculated one from the Alexandria database"}, "values": {"filled_shells": {"La 5d": {"electrons_per_atom": 2.3, "centre_eV": -1.94, "lower_mark_eV": -4.8, "upper_mark_eV": -0.3}, "La 4f": {"electrons_per_atom": 0.2, "centre_eV": -1.18, "lower_mark_eV": -2.9, "upper_mark_eV": -0.2}, "Ni 3d": {"electrons_per_atom": 8.8, "centre_eV": -1.92, "lower_mark_eV": -2.4, "upper_mark_eV": -1.2}, "Al 3p": {"electrons_per_atom": 2.0, "centre_eV": -1.66, "lower_mark_eV": -4.2, "upper_mark_eV": -0.4}}, "states_at_the_fermi_level_per_eV_per_atom": 0.59, "mean_states_per_eV_per_atom_in_ranges_from_the_fermi_level": {"−1.5 to 0 eV": 0.83, "−0.3 to 0 eV": 0.67, "0 to 0.3 eV": 0.58, "0 to 1.5 eV": 0.8}, "shares_at_the_fermi_level_percent": {"La 5d": 50, "Al 3p": 25, "Ni 3d": 8, "La 4f": 7, "the rest": 10}, "states_at_the_fermi_level_per_eV_per_atom_of_its_element": {"La 5d": 0.64, "La 4f": 0.095, "Ni 3d": 0.29, "Al 3p": 0.39}}, "ground_state": {"method": "r²SCAN", "program": "our DFT code", "energy_above_hull_meV_per_atom": 53, "magnetic_order": "none"}, "notes_on_the_results": {"notes": ["Within 1.5 eV of the Fermi level the density of states, per eV and atom and averaged over about 0.1 eV, is highest (1.15) at +1.40 eV. Within 1.5 eV of the Fermi level it is lowest (0.55) at +0.50 eV."]}, "run_times": {"this_property": ["Our DFT code, r²SCAN single point with density of states (24 atoms, 81 k-points, 612-point k-mesh for the density of states): 1.8 min on 16 vCPUs (AMD EPYC)."]}}